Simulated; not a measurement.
{"formula": "Tm2Mn3Si5", "space_group": "P4/mnc", "property": "surface energy and work function", "of": {"face": "(1 0 0)", "terminations": ["Mn, with Tm at 0.65 Å beneath it as cut", "Mn, with 3 Si at 0.66 Å beneath it as cut"]}, "method": {"name": "r²SCAN on a slab", "program": "our DFT code", "known_error": "In our r²SCAN tests on four faces of Fe and Ni, work functions were 0.25 to 1.0 eV too low, and Fe's mean surface energy matched measurement; other magnets' are untested."}, "notes": ["The slab was started in the crystal's magnetic order, and no other was tried at the face.", "The surface stress is rough: in our test on one face of a metal, it went from 0.8 to 1.9 N/m with the mesh and the thickness.", "The moments are sizes, for each element's outermost atoms, however deep those lie. Each is within a sphere whose radius is about 0.4 of its atom's shortest bond, so a change in that bond at the face changes the value by that alone.", "The cut isn't flat, but goes round some atoms.", "The cut breaks 17.5 Mn–Si (2.37 to 2.62 Å), 14.0 Tm–Si (2.75 to 3.15 Å), 3.5 Mn–Mn (2.68 Å), 3.5 Si–Si (2.48 Å) and 3.5 Tm–Mn (3.14 Å) bonds per nm², for the two new faces together.", "The slab's two sides differ, so its energy and stress are their means, and any pair of numbers is in the order of the terminations.", "The slab is bare and stoichiometric. A learned potential (PET-OMat) chose its cut and starting positions, from which r²SCAN relaxed it, with its middle held. A reconstruction may have been missed, and no other thickness was tried.", "The remaining notes are on the crystal's structure and ground state.", "Tm is calculated as trivalent, with its 4f electrons held in the core, so their moment and levels are left out. Its PAW file is pslibrary's, regenerated with an added f projector that was set by agreement with VASP.", "r²SCAN can give a metal moments that are too large, or that the real one lacks, and can choose the wrong order."], "caution": "The crystal's structure or ground state is in some doubt; see the notes after the results.", "structure": {"cell": {"a": 10.527, "c": 5.439}, "sites": [["Tm", "8h", 0.074, 0.24, 0], ["Mn", "4d", 0, 0.5, 0.25], ["Mn", "8h", 0.3613, 0.6181, 0], ["Si", "4e", 0, 0, 0.2252], ["Si", "8g", 0.1757, 0.6757, 0.25], ["Si", "8h", 0.1829, 0.4779, 0]], "relaxed_in": "r²SCAN", "starting_structure": "a calculated one from the Materials Project", "slab": {"atoms": 40, "thickness_A": 10.5, "surface_cell": {"a": 5.44, "b": 10.53, "gamma": 90.0}}}, "values": {"mean_surface_energy_J_per_m2": 1.74, "work_function_eV": [4.02, 3.99], "mean_tensile_surface_stress_averaged_over_directions_N_per_m": 0.4, "outer_atoms_move_out_from_slab_middle_A": [{"Mn": 0.12}, {"Mn": -0.04}], "moment_within_spheres_of_topmost_atoms_μB": [{"Mn": 3.77}, {"Mn": 3.64}], "their_moment_within_spheres_in_the_crystal_μB": [{"Mn": 2.29}, {"Mn": 2.29}]}, "ground_state": {"method": "r²SCAN", "program": "our DFT code", "energy_above_hull_meV_per_atom": 0, "magnetic_order_without_4f_moments": "ferrimagnetic", "kind_of_order_is_decided_in_this_method": false}, "notes_on_the_results": {"notes": ["Another cut of this face gives 1.74 J/m², as the mean of its two sides.", "The remaining notes are on the crystal's structure and ground state.", "Learned potentials relaxed some other structures of this formula and put them higher, and DFT didn't calculate them, so one may still be lower.", "The magnetic order is undecided, since the lowest states are too close to rank with confidence.", "In its magnetic order, a distortion shifts atoms by up to 0.06 Å, which is averaged out in the structure that is given."]}, "run_times": {"this_property": ["The learned potential PET-OMat, first guess at the structure, which DFT may not use (40 atoms): 13 s on 4 vCPUs (Intel Xeon).", "The learned potential PET-OMat, screening and relaxations of candidate slabs, 4 runs: from 61 s (at most 96 atoms, 1 face) to 3.4 min (at most 160 atoms, 8 faces) on 16 vCPUs (AMD EPYC), summing to 8.4 min.", "Our DFT code, r²SCAN relaxation in a fixed cell, 5 runs (spin-polarised, cell with vacuum): from 5.5 min (40 atoms, 28 k-points, 7 steps) to 16 min (120 atoms, 16 k-points, 5 steps) on 16 vCPUs (Intel Xeon), summing to 52 min.", "Our DFT code, r²SCAN single point, 8 runs (spin-polarised): from 3.5 min (40 atoms, 420 k-points) to 33 min (80 atoms, 40 k-points, cell with vacuum) on 16 vCPUs (Intel Xeon), summing to 98 min.", "Together these used 42 vCPU-hours.", "These runs were for 5 cuts of its faces together."]}}